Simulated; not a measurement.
{"formula": "BaCaSi", "space_group": "P4/nmm", "property": "band gap under pressure", "method": {"name": "r²SCAN, from cells of slightly less and more volume with the shape and atoms relaxed, at 0 K", "program": "dft", "known_error": "In our tests of r²SCAN on nine mostly stiff crystals without moments, the gap's dE/d ln V was on average 1.0 eV from the measured one and its dE/dP 7 meV per GPa, though a soft crystal's error per GPa can be many times that."}, "caution": "The crystal's structure or ground state is in some doubt; see the notes after the results.", "values": {"gap_slope_with_pressure_meV_per_GPa": -74.1, "gap_slope_with_log_volume_eV": 2.37, "least_direct_gap_slope_with_log_volume_eV": 2.37, "hydrostatic_bulk_modulus_GPa": 32.0}, "structure": {"origin_choice": 2, "cell": {"a": 5.058, "c": 7.921}, "sites": [["Ba", "2c", 0.25, 0.25, 0.3632], ["Ca", "2a", 0.75, 0.25, 0], ["Si", "2c", 0.25, 0.25, 0.7825]], "relaxed_in": "r²SCAN", "starting_structure": "a calculated one from the Alexandria database"}, "ground_state": {"method": "r²SCAN", "program": "dft", "energy_above_hull_meV_per_atom": 0, "band_gap_eV": 0.21, "magnetic_order": "none"}, "notes_on_the_results": {"notes": ["With 1% less and more volume (steps of 0.01 in ln V), and the shape and atoms relaxed, the pressure changes by +0.33 and −0.31 GPa, which is a bulk modulus of 32.0 GPa. Each 1% of volume changes a by 0.38% and c by 0.24%.", "The r²SCAN gap changes by −24 meV when squeezed and by +23 meV when stretched, so dE/d ln V is 2.37 eV and dE/dP is −74.1 meV per GPa.", "The gap stays direct, so the least direct gap has nearly the same slope.", "The remaining notes are on the crystal's structure and ground state.", "In r²SCAN, a gap as narrow as this crystal's is often half the real one, or less."]}, "run_times": {"this_property": ["r²SCAN relaxation in a fixed cell, 5 runs (6 atoms, 192 k-points): from 13 s (1 step) to 30 s (4 steps) on 4 vCPUs (Intel Xeon), summing to 1.8 min.", "r²SCAN single point with band energies, 3 runs (6 atoms, 108 k-points, bands at 72 k-points): 16 s each on 4 vCPUs (Intel Xeon), summing to 48 s.", "Together these used 10 vCPU-minutes."]}}